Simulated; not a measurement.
{"material": "CoSi₂ on 3C-SiC(001)", "family": "contacts to silicon carbide", "design": {"semiconductor": "3C-SiC", "face": "(001)", "contact": "CoSi2"}, "name": "CoSi₂ on 3C-SiC(001)", "semiconductor": "3C-SiC", "semiconductor_face": "(001)", "contact": "CoSi2", "contact_structure": "fluorite type", "contact_space_group": "Fm-3m", "spin": "none, so any magnetic order is left out", "terminating_element": null, "segregated_element": null, "method": "Periodic cells of alternating semiconductor and contact, each with two interfaces and its own orientation of the contact, which takes the strain. The learned potential PET-MAD chose each cell's endings and arrangement. Our DFT code then relaxed all but the semiconductor's middle in r²SCAN (PAW, 480 eV). A barrier joins r²SCAN's Fermi level to the bulk's HSE06 band edges through the electrostatic potential in that middle, with spin–orbit coupling in the valence edge. It and the interface energy are means of the cell's two interfaces. The interface energy is against the bulk semiconductor and the strained contact, whose strain energy is the learned potential's, at the chemical potentials given, which are in the middle of any range that is left free, and against the pure element for any added atoms. That with no reservoir has each cell at the potentials that favour it least, of those that the two crystals allow. A relaxation has settled once its forces are under 0.12 eV/Å and the next step promises under 0.03 eV, or once they are under 0.35 eV/Å and two steps have gained under 0.03 eV.", "check_against_measurements": {"summary": "This method failed its comparison with measurements on such contacts. Against 8 published barriers of cleanly laid or reacted contacts on bare 6H-SiC, it was 0.39 eV off (root mean square), and 0.18 eV too high on average. Seven more, on oxygen-covered 3C-SiC, were 0.71 eV too low. Over all 15, the difference between two contacts was 0.51 eV off, which is worse than the 0.41 eV of predicting none, and had the right sign in only 12 of 23 pairs that differ by 0.2 eV or more. Most compounds, and interface energies, are unchecked. The calculated gaps are 0.11 to 0.14 eV under the measured ones in Hara's thesis (Kyoto University). So these values are this method's, and aren't known to be a real contact's.", "properties": {}}, "notes": ["every interface is clean and at 0 K; the search lets the outer 3 to 4 Å of each crystal mix, which for a reactive metal can take up most or all of the contact, as that may be only 11 Å thick", "the search is short and can miss the lowest arrangement, and the barriers have no image lowering or band bending", "the k-mesh is shifted to leave out the zone's centre, so states at a band's very edge aren't sampled; a negative barrier means that the Fermi level lies in the band, and its size is rough", "VASP supplied the band edges' small steps from the k-mesh to the true extrema, and the spin–orbit shift"], "electron_barrier_eV": 0.57, "hole_barrier_eV": 1.66, "hse06_band_gap_eV": 2.22, "interface_energy_J_per_m2": 2.08, "interface_energy_with_no_reservoir_J_per_m2": 2.28, "values_are": "means over the cells", "cells_without_a_result": 0, "barrier_standard_error_eV": 0.16, "barrier_standard_error_is": "from the 0.27 eV by which such a contact's cells usually scatter", "chemical_potentials_against_the_elements_eV": {"Si": -0.31, "C": -0.4, "Co": -0.62}, "cells": [{"contact_face": "(110)", "contact_strains_percent": [0.3, -5.4], "area_angstrom2": 56.9, "formula": "C54Co21Si101", "electron_barrier_eV": 0.39, "hole_barrier_eV": 1.83, "interface_energy_J_per_m2": 1.79, "rough_electron_barriers_at_the_semiconductors_upper_and_lower_faces_from_the_field_in_its_middle_eV": [0.5, 0.28], "k_mesh": [4, 4, 1], "largest_force_eV_per_angstrom": 0.067, "relaxation_settled": true, "thickest_mixed_layer_angstrom": 0.0, "contact_atoms": 61, "contact_atoms_over_3.6_angstrom_from_the_semiconductors": 40, "structure_from_the_learned_potential": {"lattice_angstrom": [[6.157, 0.0, 0.0], [0.0, 9.236, 0.0], [2.293, 3.124, 35.043]], "species": ["Si", "Si", "Co", "Co", "Co", "Si", "Si", "Si", "Si", "Si", "Si", "Co", "Si", "Si", "Si", "Si", "Co", "Co", "Si", "Si", "Si", "Si", "Si", "Si", "C", "C", "C", "C", "C", "C", "Si", "Si", "Si", "Si", "Si", "Si", "C", "C", "C", "C", "C", "C", "Si", "Si", "Si", "Si", "Si", "Si", "C", "C", "C", "C", "C", "C", "Si", "Si", "Si", "Si", "Si", "Si", "C", "C", "C", "C", "C", "C", "Si", "Si", "Si", "Si", "Si", "Si", "C", "C", "C", "C", "C", "C", "Si", "Si", "Si", "Si", "Si", "Si", "C", "C", "C", "C", "C", "C", "Si", "Si", "Si", "Si", "Si", "Si", "C", "C", "C", "C", "C", "C", "Si", "Si", "Si", "Si", "Si", "Si", "C", "C", "C", "C", "C", "C", "Si", "Si", "Si", "Si", "Si", "Si", "C", "C", "C", "C", "C", "C", "Si", "Si", "Si", "Si", "Si", "Si", "Si", "Co", "Co", "Co", "Si", "Si", "Si", "Si", "Si", "Si", "Si", "Co", "Si", "Co", "Si", "Co", "Si", "Co", "Co", "Co", "Si", "Si", "Si", "Si", "Si", "Si", "Co", "Co", "Co", "Si", "Si", "Si", "Si", "Si", "Si", "Co", "Co", "Co", "Si", "Si", "Si", "Si", "Si", "Si"], "cartesian_positions_angstrom": [[0.449, 0.699, -14.425], [2.457, 2.257, -14.411], [0.36, 7.608, -14.321], [2.584, 4.594, -14.316], [4.541, 1.489, -14.246], [0.433, 5.331, -14.263], [2.497, 6.872, -14.258], [4.452, 8.42, -14.244], [4.645, 3.765, -14.177], [1.541, 3.696, -12.599], [1.332, 8.504, -12.565], [1.412, 1.488, -12.532], [3.472, 0.685, -12.462], [5.586, 6.891, -12.389], [3.477, 5.327, -12.351], [5.507, 2.261, -12.289], [5.712, 4.623, -12.155], [3.388, 7.633, -12.159], [1.269, 4.618, -10.41], [1.806, 7.682, -10.39], [1.833, 1.545, -10.361], [4.513, 7.7, -10.294], [4.336, 1.562, -10.27], [4.695, 4.623, -10.259], [1.528, 6.152, -9.334], [1.612, 9.217, -9.294], [1.492, 3.092, -9.296], [4.686, 9.24, -9.262], [4.606, 6.168, -9.218], [4.549, 3.106, -9.207], [0.06, 9.239, -8.199], [0.01, 6.171, -8.171], [6.135, 3.07, -8.174], [3.055, 6.149, -8.166], [3.112, 9.232, -8.158], [3.016, 3.106, -8.153], [6.156, 4.623, -7.094], [0.01, 1.534, -7.095], [0.023, 7.707, -7.094], [3.07, 1.547, -7.088], [3.08, 7.691, -7.084], [3.052, 4.631, -7.068], [4.62, 1.54, -5.998], [4.629, 7.696, -5.995], [4.612, 4.622, -5.992], [1.538, 1.54, -5.985], [1.546, 7.7, -5.982], [1.525, 4.623, -5.976], [1.537, 3.079, -4.9], [1.536, 6.162, -4.897], [1.54, 0.003, -4.9], [4.618, 3.08, -4.909], [4.62, 6.16, -4.906], [4.618, 0.001, -4.91], [3.079, 0.0, -3.81], [3.079, 3.079, -3.81], [3.079, 6.157, -3.81], [6.157, 0.0, -3.81], [6.157, 3.079, -3.81], [6.157, 6.157, -3.81], [3.079, 1.539, -2.721], [3.079, 4.618, -2.721], [3.079, 7.696, -2.721], [6.157, 1.539, -2.721], [6.157, 4.618, -2.721], [6.157, 7.696, -2.721], [4.618, 7.696, -1.633], [4.618, 1.539, -1.633], [4.618, 4.618, -1.633], [1.539, 7.696, -1.633], [1.539, 1.539, -1.633], [1.539, 4.618, -1.633], [4.618, 0.0, -0.544], [4.618, 3.079, -0.544], [4.618, 6.157, -0.544], [1.539, 0.0, -0.544], [1.539, 3.079, -0.544], [1.539, 6.157, -0.544], [0.0, 6.157, 0.544], [0.0, 0.0, 0.544], [0.0, 3.079, 0.544], [3.079, 6.157, 0.544], [3.079, 0.0, 0.544], [3.079, 3.079, 0.544], [0.0, 7.696, 1.633], [0.0, 1.539, 1.633], [0.0, 4.618, 1.633], [3.079, 7.696, 1.633], [3.079, 1.539, 1.633], [3.079, 4.618, 1.633], [1.539, 4.618, 2.721], [1.539, 7.696, 2.721], [1.539, 1.539, 2.721], [4.618, 4.618, 2.721], [4.618, 7.696, 2.721], [4.618, 1.539, 2.721], [1.539, 6.157, 3.81], [1.539, 0.0, 3.81], [1.539, 3.079, 3.81], [4.618, 6.157, 3.81], [4.618, 0.0, 3.81], [4.618, 3.079, 3.81], [3.077, 3.088, 4.899], [3.08, 6.152, 4.899], [3.077, -0.008, 4.891], [6.159, 3.073, 4.901], [6.159, 6.156, 4.893], [6.157, -0.001, 4.898], [3.06, 1.539, 5.971], [0.017, 4.617, 5.986], [6.155, 7.695, 5.989], [3.082, 7.687, 5.989], [6.149, 1.531, 6.008], [3.09, 4.624, 6.015], [1.539, 7.683, 7.066], [4.575, 1.534, 7.062], [4.62, 7.684, 7.083], [1.55, 1.531, 7.083], [4.659, 4.629, 7.089], [1.535, 4.628, 7.098], [4.624, 3.067, 8.136], [4.526, -0.001, 8.155], [1.516, 9.209, 8.167], [1.571, 6.174, 8.177], [1.55, 3.07, 8.201], [4.695, 6.156, 8.207], [6.096, 0.155, 9.17], [3.111, 3.31, 9.216], [6.15, 2.83, 9.226], [3.139, 6.118, 9.287], [3.012, 9.0, 9.315], [0.073, 6.322, 9.359], [5.179, 8.225, 11.002], [5.895, 1.379, 11.024], [3.427, 4.614, 11.022], [2.973, 7.534, 11.07], [5.633, 3.91, 11.214], [1.43, 5.562, 11.25], [3.721, 2.224, 11.242], [1.843, 0.579, 11.304], [4.512, 5.471, 12.915], [0.587, 2.332, 13.047], [4.845, 0.749, 13.063], [4.777, 7.694, 13.044], [2.638, 3.836, 13.058], [0.497, 4.629, 13.074], [0.683, 6.931, 13.127], [2.71, 1.546, 13.126], [2.712, 8.486, 13.217], [1.655, 7.682, 15.027], [3.703, 4.628, 14.92], [5.78, 1.547, 14.99], [5.726, 8.501, 14.975], [1.596, 5.392, 14.992], [3.685, 2.348, 15.006], [1.709, 0.744, 15.034], [3.766, 6.898, 14.983], [5.794, 3.814, 15.033], [4.759, 7.705, 16.884], [0.649, 4.609, 16.934], [2.703, 1.527, 16.915], [2.664, 8.474, 16.944], [4.716, 5.418, 16.835], [0.61, 2.325, 16.93], [4.801, 0.753, 16.915], [0.695, 6.892, 16.963], [2.742, 3.818, 16.862], [1.699, 7.666, 18.904], [3.752, 4.618, 18.734], [5.777, 1.545, 18.875], [5.769, 8.501, 18.776], [1.651, 5.398, 18.84], [3.688, 2.322, 18.804], [1.712, 0.72, 18.805], [3.804, 6.909, 18.81], [5.842, 3.816, 18.848]]}, "structure_relaxed_in_r2scan": {"lattice_angstrom": [[6.157, 0.0, 0.0], [0.0, 9.236, 0.0], [2.288, 3.137, 35.116]], "species": ["Si", "Si", "Co", "Co", "Co", "Si", "Si", "Si", "Si", "Si", "Si", "Co", "Si", "Si", "Si", "Si", "Co", "Co", "Si", "Si", "Si", "Si", "Si", "Si", "C", "C", "C", "C", "C", "C", "Si", "Si", "Si", "Si", "Si", "Si", "C", "C", "C", "C", "C", "C", "Si", "Si", "Si", "Si", "Si", "Si", "C", "C", "C", "C", "C", "C", "Si", "Si", "Si", "Si", "Si", "Si", "C", "C", "C", "C", "C", "C", "Si", "Si", "Si", "Si", "Si", "Si", "C", "C", "C", "C", "C", "C", "Si", "Si", "Si", "Si", "Si", "Si", "C", "C", "C", "C", "C", "C", "Si", "Si", "Si", "Si", "Si", "Si", "C", "C", "C", "C", "C", "C", "Si", "Si", "Si", "Si", "Si", "Si", "C", "C", "C", "C", "C", "C", "Si", "Si", "Si", "Si", "Si", "Si", "C", "C", "C", "C", "C", "C", "Si", "Si", "Si", "Si", "Si", "Si", "Si", "Co", "Co", "Co", "Si", "Si", "Si", "Si", "Si", "Si", "Si", "Co", "Si", "Co", "Si", "Co", "Si", "Co", "Co", "Co", "Si", "Si", "Si", "Si", "Si", "Si", "Co", "Co", "Co", "Si", "Si", "Si", "Si", "Si", "Si", "Co", "Co", "Co", "Si", "Si", "Si", "Si", "Si", "Si"], "cartesian_positions_angstrom": [[0.455, 0.696, -14.454], [2.433, 2.264, -14.446], [0.356, 7.618, -14.331], [2.569, 4.584, -14.325], [4.531, 1.489, -14.266], [0.414, 5.333, -14.3], [2.501, 6.874, -14.3], [4.43, 8.426, -14.292], [4.649, 3.77, -14.243], [1.536, 3.69, -12.61], [1.309, 8.518, -12.564], [1.407, 1.49, -12.561], [3.465, 0.7, -12.488], [5.575, 6.876, -12.416], [3.461, 5.34, -12.368], [5.493, 2.25, -12.321], [5.691, 4.6, -12.187], [3.381, 7.66, -12.177], [1.277, 4.614, -10.4], [1.801, 7.683, -10.377], [1.838, 1.539, -10.38], [4.5, 7.702, -10.299], [4.341, 1.555, -10.256], [4.717, 4.617, -10.265], [1.53, 6.15, -9.319], [1.603, 9.219, -9.288], [1.508, 3.086, -9.292], [4.681, 9.232, -9.246], [4.608, 6.165, -9.227], [4.56, 3.103, -9.2], [0.059, 9.234, -8.198], [0.008, 6.172, -8.173], [6.148, 3.062, -8.176], [3.06, 6.142, -8.168], [3.106, 9.229, -8.155], [3.024, 3.104, -8.153], [6.159, 4.619, -7.092], [0.013, 1.53, -7.088], [0.021, 7.702, -7.085], [3.073, 1.544, -7.08], [3.081, 7.686, -7.077], [3.056, 4.627, -7.061], [4.622, 1.538, -5.998], [4.628, 7.693, -5.995], [4.616, 4.62, -5.994], [1.54, 1.537, -5.985], [1.546, 7.696, -5.983], [1.526, 4.621, -5.978], [1.538, 3.078, -4.898], [1.537, 6.159, -4.894], [1.539, -0.0, -4.897], [4.62, 3.078, -4.906], [4.622, 6.157, -4.902], [4.618, -0.001, -4.906], [3.079, 0.0, -3.81], [3.079, 3.079, -3.81], [3.079, 6.157, -3.81], [6.157, 0.0, -3.81], [6.157, 3.079, -3.81], [6.157, 6.157, -3.81], [3.079, 1.539, -2.721], [3.079, 4.618, -2.721], [3.079, 7.696, -2.721], [6.157, 1.539, -2.721], [6.157, 4.618, -2.721], [6.157, 7.696, -2.721], [4.618, 7.696, -1.633], [4.618, 1.539, -1.633], [4.618, 4.618, -1.633], [1.539, 7.696, -1.633], [1.539, 1.539, -1.633], [1.539, 4.618, -1.633], [4.618, 0.0, -0.544], [4.618, 3.079, -0.544], [4.618, 6.157, -0.544], [1.539, 0.0, -0.544], [1.539, 3.079, -0.544], [1.539, 6.157, -0.544], [0.0, 6.157, 0.544], [0.0, 0.0, 0.544], [0.0, 3.079, 0.544], [3.079, 6.157, 0.544], [3.079, 0.0, 0.544], [3.079, 3.079, 0.544], [0.0, 7.696, 1.633], [0.0, 1.539, 1.633], [0.0, 4.618, 1.633], [3.079, 7.696, 1.633], [3.079, 1.539, 1.633], [3.079, 4.618, 1.633], [1.539, 4.618, 2.721], [1.539, 7.696, 2.721], [1.539, 1.539, 2.721], [4.618, 4.618, 2.721], [4.618, 7.696, 2.721], [4.618, 1.539, 2.721], [1.539, 6.157, 3.81], [1.539, 0.0, 3.81], [1.539, 3.079, 3.81], [4.618, 6.157, 3.81], [4.618, 0.0, 3.81], [4.618, 3.079, 3.81], [3.076, 3.087, 4.904], [3.078, 6.152, 4.904], [3.078, -0.005, 4.895], [6.158, 3.072, 4.907], [6.159, 6.156, 4.897], [6.158, 0.001, 4.903], [3.062, 1.538, 5.965], [0.013, 4.616, 5.981], [6.157, 7.696, 5.98], [3.082, 7.69, 5.982], [6.152, 1.532, 6.008], [3.086, 4.623, 6.012], [1.538, 7.684, 7.065], [4.571, 1.535, 7.066], [4.623, 7.689, 7.076], [1.558, 1.531, 7.09], [4.657, 4.628, 7.09], [1.526, 4.63, 7.1], [4.622, 3.068, 8.134], [4.53, -0.004, 8.151], [1.525, 9.208, 8.168], [1.562, 6.176, 8.171], [1.556, 3.072, 8.195], [4.692, 6.163, 8.192], [6.095, 0.187, 9.171], [3.113, 3.335, 9.215], [6.149, 2.817, 9.229], [3.142, 6.126, 9.282], [3.023, 8.963, 9.314], [0.063, 6.341, 9.349], [5.232, 8.197, 11.015], [5.875, 1.354, 11.052], [3.42, 4.621, 11.028], [2.999, 7.524, 11.068], [5.647, 3.918, 11.196], [1.433, 5.627, 11.247], [3.71, 2.198, 11.229], [1.834, 0.545, 11.317], [4.496, 5.456, 12.934], [0.563, 2.346, 13.034], [4.852, 0.754, 13.085], [4.78, 7.69, 13.081], [2.657, 3.809, 13.064], [0.511, 4.661, 13.059], [0.691, 6.947, 13.165], [2.699, 1.53, 13.127], [2.708, 8.471, 13.2], [1.67, 7.698, 15.058], [3.687, 4.631, 14.925], [5.798, 1.558, 14.993], [5.722, 8.503, 15.006], [1.579, 5.405, 15.009], [3.68, 2.345, 15.009], [1.73, 0.75, 15.049], [3.778, 6.911, 15.008], [5.795, 3.832, 15.023], [4.754, 7.717, 16.92], [0.631, 4.617, 16.945], [2.709, 1.55, 16.94], [2.656, 8.497, 16.968], [4.696, 5.435, 16.858], [0.602, 2.333, 16.949], [4.81, 0.76, 16.939], [0.696, 6.905, 16.972], [2.73, 3.83, 16.891], [1.696, 7.686, 18.912], [3.741, 4.623, 18.775], [5.777, 1.551, 18.899], [5.753, 8.512, 18.826], [1.629, 5.409, 18.862], [3.674, 2.328, 18.853], [1.717, 0.735, 18.836], [3.806, 6.922, 18.846], [5.845, 3.825, 18.881]]}}, {"contact_face": "(111)", "contact_strains_percent": [-1.7, -5.4], "area_angstrom2": 56.9, "formula": "C60Co20Si103", "electron_barrier_eV": 0.6, "hole_barrier_eV": 1.62, "interface_energy_J_per_m2": 1.97, "rough_electron_barriers_at_the_semiconductors_upper_and_lower_faces_from_the_field_in_its_middle_eV": [0.37, 0.84], "k_mesh": [6, 4, 1], "largest_force_eV_per_angstrom": 0.082, "relaxation_settled": true, "thickest_mixed_layer_angstrom": 0.0, "contact_atoms": 59, "contact_atoms_over_3.6_angstrom_from_the_semiconductors": 39, "structure_from_the_learned_potential": {"lattice_angstrom": [[-6.157, 0.0, 0.0], [-3.079, -9.236, 0.0], [0.27, 4.448, 35.922]], "species": ["Si", "Si", "Si", "Si", "Si", "Si", "Si", "Si", "Si", "Si", "Co", "Co", "Co", "Co", "Co", "Si", "Si", "Si", "Si", "Si", "Si", "Si", "Si", "Si", "Si", "C", "C", "C", "C", "C", "C", "Si", "Si", "Si", "Si", "Si", "Si", "C", "C", "C", "C", "C", "C", "Si", "Si", "Si", "Si", "Si", "Si", "C", "C", "C", "C", "C", "C", "Si", "Si", "Si", "Si", "Si", "Si", "C", "C", "C", "C", "C", "C", "Si", "Si", "Si", "Si", "Si", "Si", "C", "C", "C", "C", "C", "C", "Si", "Si", "Si", "Si", "Si", "Si", "C", "C", "C", "C", "C", "C", "Si", "Si", "Si", "Si", "Si", "Si", "C", "C", "C", "C", "C", "C", "Si", "Si", "Si", "Si", "Si", "Si", "C", "C", "C", "C", "C", "C", "Si", "Si", "Si", "Si", "Si", "Si", "C", "C", "C", "C", "C", "C", "Si", "Si", "Si", "Si", "Si", "Si", "C", "C", "C", "C", "C", "C", "Si", "Si", "Si", "Si", "Si", "Si", "Si", "Si", "Si", "Co", "Co", "Co", "Co", "Co", "Si", "Si", "Si", "Si", "Si", "Si", "Si", "Si", "Si", "Si", "Co", "Co", "Co", "Co", "Co", "Si", "Si", "Si", "Si", "Si", "Si", "Si", "Si", "Si", "Si", "Co", "Co", "Co", "Co", "Co"], "cartesian_positions_angstrom": [[-4.718, -6.306, -15.177], [-4.606, -2.582, -15.157], [-1.565, -4.526, -15.135], [-1.527, -0.789, -15.134], [-7.708, -8.094, -15.124], [-5.604, -4.404, -13.749], [-5.612, -8.236, -13.73], [-2.5, -2.691, -13.663], [-2.734, -6.305, -13.659], [-5.58, -0.667, -13.653], [-4.93, -6.316, -12.882], [-4.551, -2.519, -12.824], [-1.489, -0.849, -12.742], [-7.643, -4.675, -12.742], [-7.633, -7.913, -12.725], [-6.623, -2.742, -12.288], [-3.572, -0.644, -12.167], [-3.64, -4.498, -12.142], [-3.621, -8.09, -12.137], [-7.342, -7.728, -10.421], [-7.337, -4.603, -10.423], [-1.244, -1.44, -10.363], [-4.912, -1.617, -10.334], [-4.904, -7.658, -10.233], [-4.902, -4.643, -10.216], [-7.68, -6.162, -9.338], [-1.548, -3.052, -9.335], [-4.616, -0.003, -9.286], [-4.615, -9.222, -9.217], [-4.631, -3.08, -9.211], [-4.621, -6.157, -9.176], [-3.047, -6.152, -8.208], [-3.066, -3.076, -8.208], [-9.218, -9.203, -8.171], [-3.091, -0.03, -8.171], [-6.186, -3.06, -8.156], [-6.183, -6.159, -8.143], [-3.061, -4.613, -7.104], [-3.06, -7.676, -7.082], [-3.078, -1.555, -7.081], [-6.161, -1.518, -7.077], [-6.171, -7.711, -7.077], [-6.177, -4.608, -7.072], [-4.612, -4.616, -6.005], [-4.614, -7.692, -6.0], [-4.617, -1.544, -5.99], [-1.542, -1.532, -5.988], [-1.547, -4.612, -5.983], [-7.696, -7.697, -5.98], [-1.54, -3.073, -4.896], [-1.539, 0.007, -4.901], [-4.618, -3.082, -4.903], [-4.618, -0.003, -4.897], [-7.697, -6.154, -4.895], [-4.618, -6.154, -4.907], [-6.157, -6.157, -3.81], [-6.157, -3.079, -3.81], [-3.079, -6.157, -3.81], [-3.079, -3.079, -3.81], [-3.079, 0.0, -3.81], [0.0, 0.0, -3.81], [-6.157, -4.618, -2.721], [-6.157, -1.539, -2.721], [-3.079, -4.618, -2.721], [-3.079, -1.539, -2.721], [-6.157, -7.696, -2.721], [-3.079, -7.696, -2.721], [-4.618, -7.696, -1.633], [-4.618, -4.618, -1.633], [-7.696, -7.696, -1.633], [-1.539, -4.618, -1.633], [-1.539, -1.539, -1.633], [-4.618, -1.539, -1.633], [-4.618, -6.157, -0.544], [-4.618, -3.079, -0.544], [-7.696, -6.157, -0.544], [-1.539, -3.079, -0.544], [-1.539, 0.0, -0.544], [-4.618, 0.0, -0.544], [-3.079, -9.236, 0.544], [-3.079, -6.157, 0.544], [-6.157, -9.236, 0.544], [-6.157, -6.157, 0.544], [-6.157, -3.079, 0.544], [-3.079, -3.079, 0.544], [-3.079, -7.696, 1.633], [-3.079, -4.618, 1.633], [-6.157, -7.696, 1.633], [-6.157, -4.618, 1.633], [-6.157, -1.539, 1.633], [-3.079, -1.539, 1.633], [-4.618, -1.539, 2.721], [-7.696, -7.696, 2.721], [-1.539, -1.539, 2.721], [-4.618, -7.696, 2.721], [-4.618, -4.618, 2.721], [-1.539, -4.618, 2.721], [-7.696, -9.236, 3.81], [-7.696, -6.157, 3.81], [-4.618, -9.236, 3.81], [-4.618, -6.157, 3.81], [-4.618, -3.079, 3.81], [-1.539, -3.079, 3.81], [-3.078, -3.075, 4.9], [-6.156, -9.237, 4.894], [-6.157, -3.076, 4.899], [-3.078, -9.236, 4.891], [-3.078, -6.163, 4.899], [-6.157, -6.164, 4.9], [-6.156, -1.529, 5.989], [-6.158, -4.62, 5.988], [-3.079, -4.62, 5.988], [-3.077, -7.709, 5.99], [-3.077, -1.53, 5.995], [-6.156, -7.709, 5.996], [-4.619, -4.62, 7.071], [-1.54, -4.626, 7.072], [-1.533, -1.528, 7.08], [-4.612, -7.714, 7.08], [-4.62, -1.521, 7.081], [-7.699, -7.722, 7.082], [-4.625, -3.06, 8.15], [-1.54, -3.073, 8.153], [-4.619, -6.172, 8.157], [-7.705, -6.185, 8.154], [-1.523, -0.004, 8.208], [-7.69, -9.24, 8.227], [-3.086, -3.042, 9.217], [-6.165, -6.205, 9.223], [-6.156, -3.078, 9.232], [-3.08, -6.17, 9.238], [-6.13, -9.241, 9.314], [0.002, -0.005, 9.335], [-3.102, -4.578, 10.25], [-6.178, -4.666, 10.252], [-3.036, -1.558, 10.396], [-6.163, -1.593, 10.407], [-6.116, -7.691, 10.402], [-3.091, -7.657, 10.415], [-1.546, -4.412, 11.285], [-4.624, -4.823, 11.286], [-4.581, -1.632, 11.43], [-7.664, -7.622, 11.431], [-1.519, -1.621, 11.618], [-4.605, -7.638, 11.637], [-5.225, -0.013, 13.054], [-2.269, -5.633, 13.055], [-5.342, -3.599, 13.058], [-1.391, -3.415, 13.354], [-4.474, -5.81, 13.348], [-1.308, -0.044, 13.4], [-4.128, -1.877, 13.701], [-7.239, -7.368, 13.695], [-3.309, -7.476, 14.442], [-6.361, -1.783, 14.469], [-6.416, -5.457, 14.481], [-3.334, -3.8, 14.481], [-6.326, -9.233, 14.582], [-1.208, -0.006, 15.917], [-4.312, -5.624, 15.895], [-1.232, -3.635, 15.913], [-4.252, -1.856, 16.006], [-7.329, -7.4, 15.996], [-6.371, -1.835, 16.747], [-3.249, -0.009, 16.841], [-3.282, -7.406, 16.726], [-6.371, -5.489, 16.73], [-3.298, -3.78, 16.725], [-5.354, -7.372, 17.64], [-2.278, -5.57, 17.638], [-5.373, -3.679, 17.63], [-2.302, -1.894, 17.644], [-5.356, -0.002, 17.621], [-6.397, -1.855, 19.092], [-3.286, -0.002, 19.117], [-3.261, -7.368, 19.07], [-6.345, -5.571, 19.074], [-3.294, -3.731, 19.065], [-5.372, -3.733, 19.925], [-2.355, -1.878, 19.959], [-5.387, 0.02, 19.921], [-5.321, -7.418, 19.965], [-2.255, -5.519, 19.969]]}, "structure_relaxed_in_r2scan": {"lattice_angstrom": [[-6.157, 0.0, 0.0], [-3.079, -9.236, 0.0], [0.316, 4.434, 36.039]], "species": ["Si", "Si", "Si", "Si", "Si", "Si", "Si", "Si", "Si", "Si", "Co", "Co", "Co", "Co", "Co", "Si", "Si", "Si", "Si", "Si", "Si", "Si", "Si", "Si", "Si", "C", "C", "C", "C", "C", "C", "Si", "Si", "Si", "Si", "Si", "Si", "C", "C", "C", "C", "C", "C", "Si", "Si", "Si", "Si", "Si", "Si", "C", "C", "C", "C", "C", "C", "Si", "Si", "Si", "Si", "Si", "Si", "C", "C", "C", "C", "C", "C", "Si", "Si", "Si", "Si", "Si", "Si", "C", "C", "C", "C", "C", "C", "Si", "Si", "Si", "Si", "Si", "Si", "C", "C", "C", "C", "C", "C", "Si", "Si", "Si", "Si", "Si", "Si", "C", "C", "C", "C", "C", "C", "Si", "Si", "Si", "Si", "Si", "Si", "C", "C", "C", "C", "C", "C", "Si", "Si", "Si", "Si", "Si", "Si", "C", "C", "C", "C", "C", "C", "Si", "Si", "Si", "Si", "Si", "Si", "C", "C", "C", "C", "C", "C", "Si", "Si", "Si", "Si", "Si", "Si", "Si", "Si", "Si", "Co", "Co", "Co", "Co", "Co", "Si", "Si", "Si", "Si", "Si", "Si", "Si", "Si", "Si", "Si", "Co", "Co", "Co", "Co", "Co", "Si", "Si", "Si", "Si", "Si", "Si", "Si", "Si", "Si", "Si", "Co", "Co", "Co", "Co", "Co"], "cartesian_positions_angstrom": [[-4.733, -6.304, -15.228], [-4.656, -2.542, -15.155], [-1.596, -4.516, -15.187], [-1.6, -0.794, -15.148], [-7.756, -8.1, -15.142], [-5.625, -4.388, -13.78], [-5.662, -8.224, -13.753], [-2.537, -2.724, -13.729], [-2.741, -6.292, -13.702], [-5.635, -0.635, -13.694], [-4.934, -6.301, -12.958], [-4.579, -2.448, -12.807], [-1.567, -0.894, -12.742], [-7.674, -4.627, -12.795], [-7.697, -7.941, -12.753], [-6.66, -2.748, -12.292], [-3.632, -0.582, -12.145], [-3.682, -4.496, -12.184], [-3.696, -8.073, -12.181], [-7.357, -7.733, -10.434], [-7.356, -4.606, -10.438], [-1.248, -1.443, -10.331], [-4.943, -1.613, -10.296], [-4.918, -7.67, -10.231], [-4.901, -4.636, -10.222], [-7.676, -6.163, -9.345], [-1.547, -3.06, -9.325], [-4.614, -0.006, -9.275], [-4.609, -9.216, -9.201], [-4.63, -3.085, -9.204], [-4.62, -6.156, -9.19], [-3.043, -6.153, -8.215], [-3.064, -3.082, -8.203], [-9.217, -9.2, -8.156], [-3.088, -0.038, -8.158], [-6.186, -3.066, -8.144], [-6.178, -6.163, -8.145], [-3.061, -4.619, -7.103], [-3.057, -7.673, -7.078], [-3.076, -1.559, -7.074], [-6.159, -1.522, -7.071], [-6.169, -7.711, -7.073], [-6.175, -4.615, -7.067], [-4.609, -4.618, -6.004], [-4.611, -7.694, -5.997], [-4.616, -1.546, -5.987], [-1.54, -1.536, -5.985], [-1.548, -4.614, -5.983], [-7.695, -7.696, -5.977], [-1.54, -3.075, -4.893], [-1.54, 0.003, -4.899], [-4.618, -3.084, -4.9], [-4.618, -0.004, -4.895], [-7.697, -6.154, -4.892], [-4.618, -6.156, -4.906], [-6.157, -6.157, -3.81], [-6.157, -3.079, -3.81], [-3.079, -6.157, -3.81], [-3.079, -3.079, -3.81], [-3.079, 0.0, -3.81], [0.0, 0.0, -3.81], [-6.157, -4.618, -2.721], [-6.157, -1.539, -2.721], [-3.079, -4.618, -2.721], [-3.079, -1.539, -2.721], [-6.157, -7.696, -2.721], [-3.079, -7.696, -2.721], [-4.618, -7.696, -1.633], [-4.618, -4.618, -1.633], [-7.696, -7.696, -1.633], [-1.539, -4.618, -1.633], [-1.539, -1.539, -1.633], [-4.618, -1.539, -1.633], [-4.618, -6.157, -0.544], [-4.618, -3.079, -0.544], [-7.696, -6.157, -0.544], [-1.539, -3.079, -0.544], [-1.539, 0.0, -0.544], [-4.618, 0.0, -0.544], [-3.079, -9.236, 0.544], [-3.079, -6.157, 0.544], [-6.157, -9.236, 0.544], [-6.157, -6.157, 0.544], [-6.157, -3.079, 0.544], [-3.079, -3.079, 0.544], [-3.079, -7.696, 1.633], [-3.079, -4.618, 1.633], [-6.157, -7.696, 1.633], [-6.157, -4.618, 1.633], [-6.157, -1.539, 1.633], [-3.079, -1.539, 1.633], [-4.618, -1.539, 2.721], [-7.696, -7.696, 2.721], [-1.539, -1.539, 2.721], [-4.618, -7.696, 2.721], [-4.618, -4.618, 2.721], [-1.539, -4.618, 2.721], [-7.696, -9.236, 3.81], [-7.696, -6.157, 3.81], [-4.618, -9.236, 3.81], [-4.618, -6.157, 3.81], [-4.618, -3.079, 3.81], [-1.539, -3.079, 3.81], [-3.078, -3.074, 4.9], [-6.156, -9.237, 4.896], [-6.157, -3.074, 4.9], [-3.08, -9.236, 4.893], [-3.078, -6.162, 4.9], [-6.157, -6.162, 4.901], [-6.158, -1.528, 5.99], [-6.158, -4.617, 5.986], [-3.079, -4.618, 5.986], [-3.078, -7.709, 5.99], [-3.076, -1.529, 5.996], [-6.155, -7.708, 5.995], [-4.618, -4.617, 7.069], [-1.54, -4.621, 7.071], [-1.534, -1.523, 7.087], [-4.613, -7.708, 7.085], [-4.62, -1.522, 7.08], [-7.699, -7.718, 7.08], [-4.626, -3.06, 8.143], [-1.539, -3.071, 8.152], [-4.618, -6.164, 8.157], [-7.705, -6.18, 8.143], [-1.524, 0.004, 8.216], [-7.69, -9.238, 8.215], [-3.091, -3.047, 9.216], [-6.171, -6.19, 9.218], [-6.154, -3.073, 9.234], [-3.074, -6.164, 9.236], [-6.141, -9.237, 9.316], [0.012, -0.002, 9.336], [-3.106, -4.58, 10.253], [-6.183, -4.655, 10.254], [-3.035, -1.561, 10.395], [-6.15, -1.586, 10.406], [-6.112, -7.677, 10.393], [-3.074, -7.653, 10.409], [-1.558, -4.38, 11.293], [-4.636, -4.85, 11.295], [-4.575, -1.669, 11.439], [-7.653, -7.572, 11.438], [-1.512, -1.624, 11.604], [-4.593, -7.619, 11.608], [-5.213, -0.007, 13.06], [-2.259, -5.622, 13.069], [-5.344, -3.616, 13.073], [-1.399, -3.377, 13.361], [-4.472, -5.846, 13.363], [-1.298, -0.004, 13.415], [-4.154, -1.87, 13.704], [-7.234, -7.375, 13.702], [-3.288, -7.468, 14.478], [-6.365, -1.77, 14.493], [-6.431, -5.446, 14.509], [-3.349, -3.798, 14.507], [-6.34, -9.24, 14.601], [-1.208, -0.001, 15.952], [-4.312, -5.618, 15.907], [-1.23, -3.624, 15.926], [-4.254, -1.854, 16.03], [-7.329, -7.405, 16.025], [-6.36, -1.83, 16.774], [-3.26, -0.009, 16.866], [-3.287, -7.4, 16.763], [-6.379, -5.489, 16.76], [-3.3, -3.78, 16.755], [-5.375, -7.368, 17.705], [-2.288, -5.574, 17.716], [-5.383, -3.681, 17.696], [-2.291, -1.897, 17.692], [-5.366, 0.002, 17.699], [-6.37, -1.842, 19.125], [-3.266, -0.02, 19.131], [-3.285, -7.37, 19.107], [-6.361, -5.559, 19.12], [-3.293, -3.721, 19.085], [-5.371, -3.727, 19.998], [-2.323, -1.889, 20.013], [-5.355, 0.04, 20.0], [-5.35, -7.432, 20.028], [-2.285, -5.523, 20.042]]}}, {"contact_face": "(100)", "contact_strains_percent": [3.6, 3.6], "area_angstrom2": 75.8, "formula": "C89Co32Si146", "electron_barrier_eV": 0.7, "hole_barrier_eV": 1.52, "interface_energy_J_per_m2": 2.5, "k_mesh": [4, 4, 1], "largest_force_eV_per_angstrom": 0.242, "relaxation_settled": true, "thickest_mixed_layer_angstrom": 0.0, "contact_atoms": 82, "contact_atoms_over_3.6_angstrom_from_the_semiconductors": 50, "structure_from_the_learned_potential": {"lattice_angstrom": [[6.157, 6.157, 0.0], [-6.157, 6.157, 0.0], [0.68, -5.076, 39.969]], "species": ["Co", "Co", "Co", "Co", "Co", "Si", "Si", "Si", "Si", "Si", "Si", "Si", "Si", "Si", "Si", "Co", "Co", "Co", "Co", "Co", "Co", "Si", "Si", "Si", "Si", "Si", "Si", "Si", "Si", "C", "C", "C", "C", "C", "C", "C", "C", "Si", "Si", "Si", "Si", "Si", "Si", "Si", "Si", "C", "C", "C", "C", "C", "C", "C", "C", "Si", "Si", "Si", "Si", "Si", "Si", "Si", "Si", "C", "C", "C", "C", "C", "C", "C", "C", "Si", "Si", "Si", "Si", "Si", "Si", "Si", "Si", "C", "C", "C", "C", "C", "C", "C", "C", "Si", "Si", "Si", "Si", "Si", "Si", "Si", "Si", "C", "C", "C", "C", "C", "C", "C", "C", "Si", "Si", "Si", "Si", "Si", "Si", "Si", "Si", "C", "C", "C", "C", "C", "C", "C", "C", "Si", "Si", "Si", "Si", "Si", "Si", "Si", "Si", "C", "C", "C", "C", "C", "C", "C", "C", "Si", "Si", "Si", "Si", "Si", "Si", "Si", "Si", "C", "C", "C", "C", "C", "C", "C", "C", "Si", "Si", "Si", "Si", "Si", "Si", "Si", "Si", "C", "C", "C", "C", "C", "C", "C", "C", "Si", "Si", "Si", "Si", "Si", "Si", "Si", "Si", "C", "C", "C", "C", "C", "C", "C", "C", "Si", "Si", "Si", "Si", "Si", "Si", "Si", "Si", "C", "C", "C", "C", "C", "C", "C", "C", "Si", "Si", "Si", "Si", "Si", "Si", "Si", "Si", "C", "Co", "Co", "Co", "Co", "Co", "Co", "Si", "Si", "Si", "Si", "Si", "Si", "Si", "Si", "Si", "Si", "Co", "Co", "Co", "Co", "Co", "Si", "Si", "Si", "Si", "Si", "Si", "Si", "Si", "Si", "Si", "Co", "Co", "Co", "Co", "Co", "Si", "Si", "Si", "Si", "Si", "Si", "Si", "Si", "Si", "Si", "Co", "Co", "Co", "Co", "Co", "Si", "Si", "Si", "Si", "Si", "Si", "Si", "Si", "Si", "Si"], "cartesian_positions_angstrom": [[-1.426, 3.752, -16.642], [2.091, 2.412, -16.639], [3.278, 6.199, -16.487], [0.968, 11.022, -16.404], [-0.495, 7.393, -16.408], [2.76, 4.19, -15.564], [-3.16, 4.68, -15.402], [3.898, 8.03, -15.328], [1.507, 7.258, -15.259], [0.408, 3.098, -15.301], [-0.089, 9.369, -15.226], [-0.351, 5.408, -15.235], [5.248, 5.678, -15.205], [-4.561, 6.804, -15.2], [-2.301, 8.209, -15.176], [1.918, 9.236, -14.324], [-2.121, 6.252, -14.277], [-1.586, 3.556, -14.152], [1.68, 5.404, -14.147], [-0.334, 1.334, -13.993], [-1.879, 10.099, -14.02], [0.134, 9.271, -12.68], [-0.111, 6.1, -12.68], [0.249, 3.172, -12.548], [2.94, 6.095, -12.489], [-3.037, 3.099, -12.478], [2.805, 3.142, -12.469], [-5.681, 6.116, -12.454], [-3.274, 6.136, -12.431], [-0.007, 7.702, -11.582], [0.006, 1.55, -11.518], [0.027, 10.749, -11.468], [3.094, 7.668, -11.462], [-0.02, 4.667, -11.422], [-3.104, 7.736, -11.417], [-3.079, 4.598, -11.341], [3.072, 4.643, -11.33], [-1.53, 7.717, -10.412], [1.515, 7.692, -10.399], [-1.518, 1.528, -10.39], [-1.512, 10.775, -10.354], [1.533, 1.558, -10.34], [-1.533, 4.622, -10.327], [1.508, 4.656, -10.304], [1.541, 10.753, -10.31], [-1.519, 9.232, -9.276], [-1.53, 6.186, -9.275], [4.639, 6.164, -9.274], [-1.532, 3.06, -9.268], [1.527, 9.208, -9.261], [-4.631, 6.166, -9.254], [1.525, 6.196, -9.25], [1.518, 3.093, -9.247], [-3.074, 9.239, -8.183], [3.085, 6.17, -8.181], [-3.074, 6.17, -8.181], [3.081, 9.223, -8.179], [-0.002, 9.226, -8.164], [-0.009, 6.177, -8.162], [-6.157, 6.163, -8.16], [-0.009, 3.077, -8.158], [-3.077, 4.619, -7.097], [3.082, 4.624, -7.094], [-3.077, 7.704, -7.084], [-0.006, 4.626, -7.082], [0.0, 10.774, -7.081], [3.082, 7.697, -7.078], [-0.001, 1.541, -7.069], [-0.005, 7.702, -7.064], [1.54, 4.621, -5.997], [-4.614, 4.619, -5.996], [-1.54, 10.777, -5.992], [-1.543, 4.62, -5.992], [-4.615, 7.699, -5.989], [1.541, 7.697, -5.987], [-1.543, 7.7, -5.984], [4.618, 7.697, -5.984], [-1.541, 3.081, -4.9], [-1.542, 6.158, -4.9], [-4.616, 6.157, -4.903], [1.54, 3.082, -4.903], [1.54, 6.157, -4.902], [1.541, 9.238, -4.901], [-1.542, 9.24, -4.9], [4.617, 6.157, -4.899], [0.0, 0.0, -3.81], [0.0, 3.079, -3.81], [-3.079, 3.079, -3.81], [-3.079, 6.157, -3.81], [3.079, 3.079, -3.81], [3.079, 6.157, -3.81], [0.0, 6.157, -3.81], [0.0, 9.236, -3.81], [0.0, 1.539, -2.721], [0.0, 4.618, -2.721], [-3.079, 4.618, -2.721], [-3.079, 7.696, -2.721], [3.079, 4.618, -2.721], [3.079, 7.696, -2.721], [0.0, 7.696, -2.721], [0.0, 10.775, -2.721], [1.539, 10.775, -1.633], [1.539, 1.539, -1.633], [4.618, 7.696, -1.633], [-1.539, 4.618, -1.633], [-1.539, 7.696, -1.633], [4.618, 4.618, -1.633], [1.539, 4.618, -1.633], [1.539, 7.696, -1.633], [-4.618, 6.157, -0.544], [1.539, 3.079, -0.544], [-1.539, 3.079, -0.544], [-1.539, 6.157, -0.544], [-1.539, 9.236, -0.544], [4.618, 6.157, -0.544], [1.539, 6.157, -0.544], [1.539, 9.236, -0.544], [-3.079, 3.079, 0.544], [-3.079, 6.157, 0.544], [0.0, 0.0, 0.544], [0.0, 3.079, 0.544], [0.0, 6.157, 0.544], [0.0, 9.236, 0.544], [3.079, 3.079, 0.544], [3.079, 6.157, 0.544], [-3.079, 4.618, 1.633], [-3.079, 7.696, 1.633], [0.0, 1.539, 1.633], [0.0, 4.618, 1.633], [0.0, 7.696, 1.633], [0.0, 10.775, 1.633], [3.079, 4.618, 1.633], [3.079, 7.696, 1.633], [4.618, 7.696, 2.721], [-1.539, 4.618, 2.721], [-4.618, 4.618, 2.721], [1.539, 1.539, 2.721], [1.539, 4.618, 2.721], [1.539, 7.696, 2.721], [-1.539, 7.696, 2.721], [4.618, 4.618, 2.721], [-1.539, 3.079, 3.81], [-1.539, 6.157, 3.81], [-4.618, 6.157, 3.81], [1.539, 3.079, 3.81], [1.539, 6.157, 3.81], [1.539, 9.236, 3.81], [-1.539, 9.236, 3.81], [4.618, 6.157, 3.81], [0.0, -0.002, 4.9], [-0.0, 3.077, 4.899], [-3.077, 3.076, 4.9], [-3.078, 6.156, 4.9], [3.079, 3.078, 4.897], [3.078, 6.155, 4.9], [0.001, 6.157, 4.899], [0.0, 9.234, 4.897], [0.002, 4.617, 5.987], [0.001, 7.696, 5.99], [3.074, 4.614, 5.989], [-3.072, 4.615, 5.989], [-0.002, 10.77, 5.988], [-3.074, 7.698, 5.989], [3.074, 7.694, 5.992], [-0.001, 1.538, 5.992], [1.544, 10.763, 7.071], [1.544, 1.546, 7.076], [-1.545, 10.762, 7.075], [4.613, 7.69, 7.081], [-1.534, 7.696, 7.082], [1.535, 4.615, 7.081], [-1.53, 4.618, 7.082], [1.536, 7.694, 7.085], [-4.602, 6.152, 8.142], [4.597, 6.136, 8.162], [-1.535, 3.077, 8.164], [1.525, 6.151, 8.177], [1.532, 9.23, 8.179], [-1.516, 6.164, 8.18], [1.545, 3.086, 8.182], [-1.542, 9.229, 8.183], [0.01, 12.299, 9.202], [-3.067, 6.151, 9.237], [-3.07, 3.078, 9.258], [3.049, 6.139, 9.269], [-0.004, 3.08, 9.269], [-0.006, 9.231, 9.277], [3.081, 3.082, 9.282], [0.014, 6.153, 9.304], [0.018, 1.5, 10.272], [-0.002, 10.776, 10.319], [-3.061, 4.631, 10.317], [3.071, 7.68, 10.32], [-3.076, 7.698, 10.35], [-0.019, 4.616, 10.392], [3.053, 4.592, 10.409], [0.017, 7.727, 10.424], [4.629, 4.968, 11.377], [4.642, 7.587, 11.368], [-4.607, 4.665, 11.4], [-1.553, 7.511, 11.42], [-4.641, 7.559, 11.423], [-1.568, 4.627, 11.528], [1.479, 4.538, 11.551], [1.626, 7.756, 11.545], [-1.525, 2.962, 12.449], [2.55, 9.607, 13.106], [0.547, 2.435, 13.176], [1.604, 6.115, 13.184], [-4.625, 6.044, 13.185], [-1.898, 6.714, 13.356], [-0.964, 11.102, 13.459], [-1.476, 8.981, 14.322], [-1.531, 2.943, 14.338], [-3.759, 7.84, 14.367], [1.009, 4.258, 14.366], [0.862, 10.225, 14.453], [2.175, 7.883, 14.475], [3.297, 5.432, 14.44], [-0.048, 6.715, 14.478], [-0.215, 0.71, 14.488], [-2.945, 5.107, 14.504], [-0.966, 4.863, 15.542], [4.058, 7.296, 15.677], [2.813, 3.526, 15.66], [-4.635, 5.997, 15.732], [0.339, 8.496, 15.795], [0.939, 10.352, 17.029], [-0.309, 6.613, 17.001], [-1.503, 3.002, 16.979], [3.426, 5.414, 16.977], [-3.977, 7.857, 16.969], [0.934, 4.192, 16.932], [-0.288, 0.492, 17.015], [-1.529, 9.114, 16.991], [-2.763, 5.42, 16.998], [2.21, 7.878, 17.012], [-3.342, 3.566, 18.28], [1.56, 6.007, 18.235], [0.333, 2.378, 18.237], [-0.919, 10.959, 18.295], [-2.136, 7.254, 18.267], [-1.531, 9.097, 19.563], [-2.723, 5.414, 19.534], [2.176, 7.858, 19.549], [0.956, 4.192, 19.56], [-0.278, 0.52, 19.538], [-1.497, 2.961, 19.558], [3.383, 5.397, 19.555], [-3.979, 7.91, 19.542], [0.948, 10.325, 19.551], [-0.279, 6.618, 19.551], [0.321, 8.435, 20.845], [-0.882, 4.805, 20.87], [4.02, 7.248, 20.809], [2.777, 3.558, 20.89], [-4.585, 6.062, 20.805], [-4.048, 7.893, 22.15], [0.979, 10.314, 22.042], [-0.268, 6.638, 22.182], [-1.522, 2.922, 22.104], [3.476, 5.406, 22.109], [2.166, 7.781, 22.128], [0.924, 4.153, 22.166], [-0.269, 0.523, 22.09], [-1.488, 9.128, 22.115], [-2.761, 5.427, 22.028]]}, "structure_relaxed_in_r2scan": {"lattice_angstrom": [[6.157, 6.157, 0.0], [-6.157, 6.157, 0.0], [0.542, -4.905, 39.999]], "species": ["Co", "Co", "Co", "Co", "Co", "Si", "Si", "Si", "Si", "Si", "Si", "Si", "Si", "Si", "Si", "Co", "Co", "Co", "Co", "Co", "Co", "Si", "Si", "Si", "Si", "Si", "Si", "Si", "Si", "C", "C", "C", "C", "C", "C", "C", "C", "Si", "Si", "Si", "Si", "Si", "Si", "Si", "Si", "C", "C", "C", "C", "C", "C", "C", "C", "Si", "Si", "Si", "Si", "Si", "Si", "Si", "Si", "C", "C", "C", "C", "C", "C", "C", "C", "Si", "Si", "Si", "Si", "Si", "Si", "Si", "Si", "C", "C", "C", "C", "C", "C", "C", "C", "Si", "Si", "Si", "Si", "Si", "Si", "Si", "Si", "C", "C", "C", "C", "C", "C", "C", "C", "Si", "Si", "Si", "Si", "Si", "Si", "Si", "Si", "C", "C", "C", "C", "C", "C", "C", "C", "Si", "Si", "Si", "Si", "Si", "Si", "Si", "Si", "C", "C", "C", "C", "C", "C", "C", "C", "Si", "Si", "Si", "Si", "Si", "Si", "Si", "Si", "C", "C", "C", "C", "C", "C", "C", "C", "Si", "Si", "Si", "Si", "Si", "Si", "Si", "Si", "C", "C", "C", "C", "C", "C", "C", "C", "Si", "Si", "Si", "Si", "Si", "Si", "Si", "Si", "C", "C", "C", "C", "C", "C", "C", "C", "Si", "Si", "Si", "Si", "Si", "Si", "Si", "Si", "C", "C", "C", "C", "C", "C", "C", "C", "Si", "Si", "Si", "Si", "Si", "Si", "Si", "Si", "C", "Co", "Co", "Co", "Co", "Co", "Co", "Si", "Si", "Si", "Si", "Si", "Si", "Si", "Si", "Si", "Si", "Co", "Co", "Co", "Co", "Co", "Si", "Si", "Si", "Si", "Si", "Si", "Si", "Si", "Si", "Si", "Co", "Co", "Co", "Co", "Co", "Si", "Si", "Si", "Si", "Si", "Si", "Si", "Si", "Si", "Si", "Co", "Co", "Co", "Co", "Co", "Si", "Si", "Si", "Si", "Si", "Si", "Si", "Si", "Si", "Si"], "cartesian_positions_angstrom": [[-1.29, 3.608, -16.59], [2.037, 2.368, -16.662], [3.303, 6.113, -16.659], [1.028, 10.9, -16.579], [-0.477, 7.257, -16.538], [2.888, 4.162, -15.611], [-3.195, 4.453, -15.425], [3.872, 7.892, -15.395], [1.542, 7.108, -15.448], [0.659, 3.264, -14.948], [0.046, 9.222, -15.31], [-0.358, 5.383, -15.155], [5.28, 5.502, -15.367], [-4.399, 6.659, -15.268], [-2.25, 8.095, -15.319], [1.984, 8.985, -14.327], [-2.213, 6.147, -14.357], [-1.607, 3.388, -14.187], [1.73, 5.347, -14.174], [-0.2, 1.216, -14.349], [-1.719, 9.909, -14.14], [0.086, 9.273, -12.675], [-0.058, 6.064, -12.674], [-0.232, 3.062, -12.487], [2.894, 6.099, -12.477], [-3.02, 3.096, -12.458], [3.258, 3.119, -12.44], [-5.765, 6.22, -12.498], [-3.332, 6.146, -12.456], [0.004, 7.673, -11.575], [0.016, 1.564, -11.393], [0.027, 10.787, -11.481], [3.099, 7.653, -11.437], [-0.016, 4.613, -11.437], [-3.099, 7.736, -11.43], [-3.085, 4.612, -11.36], [3.076, 4.621, -11.342], [-1.512, 7.696, -10.403], [1.514, 7.681, -10.392], [-1.532, 1.517, -10.33], [-1.495, 10.787, -10.348], [1.542, 1.58, -10.312], [-1.547, 4.624, -10.325], [1.508, 4.616, -10.316], [1.534, 10.772, -10.328], [-1.514, 9.228, -9.28], [-1.532, 6.178, -9.268], [4.634, 6.153, -9.246], [-1.543, 3.071, -9.25], [1.527, 9.215, -9.269], [-4.62, 6.17, -9.252], [1.526, 6.169, -9.258], [1.531, 3.096, -9.22], [-3.063, 9.239, -8.173], [3.079, 6.156, -8.172], [-3.077, 6.169, -8.173], [3.073, 9.231, -8.173], [0.003, 9.228, -8.169], [-0.004, 6.17, -8.164], [-6.15, 6.163, -8.156], [-0.012, 3.079, -8.148], [-3.076, 4.623, -7.089], [3.079, 4.619, -7.082], [-3.072, 7.703, -7.077], [-0.006, 4.628, -7.075], [0.006, 10.774, -7.079], [3.074, 7.695, -7.083], [-0.003, 1.539, -7.065], [0.002, 7.7, -7.07], [1.538, 4.617, -5.989], [-4.613, 4.616, -5.992], [-1.538, 10.776, -5.992], [-1.543, 4.617, -5.985], [-4.616, 7.697, -5.987], [1.542, 7.697, -5.985], [-1.536, 7.7, -5.986], [4.612, 7.693, -5.987], [-1.54, 3.075, -4.899], [-1.541, 6.16, -4.899], [-4.616, 6.156, -4.9], [1.541, 3.078, -4.899], [1.54, 6.156, -4.899], [1.54, 9.238, -4.898], [-1.54, 9.24, -4.899], [4.619, 6.155, -4.898], [0.0, 0.0, -3.81], [0.0, 3.079, -3.81], [-3.079, 3.079, -3.81], [-3.079, 6.157, -3.81], [3.079, 3.079, -3.81], [3.079, 6.157, -3.81], [0.0, 6.157, -3.81], [0.0, 9.236, -3.81], [0.0, 1.539, -2.721], [0.0, 4.618, -2.721], [-3.079, 4.618, -2.721], [-3.079, 7.696, -2.721], [3.079, 4.618, -2.721], [3.079, 7.696, -2.721], [0.0, 7.696, -2.721], [0.0, 10.775, -2.721], [1.539, 10.775, -1.633], [1.539, 1.539, -1.633], [4.618, 7.696, -1.633], [-1.539, 4.618, -1.633], [-1.539, 7.696, -1.633], [4.618, 4.618, -1.633], [1.539, 4.618, -1.633], [1.539, 7.696, -1.633], [-4.618, 6.157, -0.544], [1.539, 3.079, -0.544], [-1.539, 3.079, -0.544], [-1.539, 6.157, -0.544], [-1.539, 9.236, -0.544], [4.618, 6.157, -0.544], [1.539, 6.157, -0.544], [1.539, 9.236, -0.544], [-3.079, 3.079, 0.544], [-3.079, 6.157, 0.544], [0.0, 0.0, 0.544], [0.0, 3.079, 0.544], [0.0, 6.157, 0.544], [0.0, 9.236, 0.544], [3.079, 3.079, 0.544], [3.079, 6.157, 0.544], [-3.079, 4.618, 1.633], [-3.079, 7.696, 1.633], [0.0, 1.539, 1.633], [0.0, 4.618, 1.633], [0.0, 7.696, 1.633], [0.0, 10.775, 1.633], [3.079, 4.618, 1.633], [3.079, 7.696, 1.633], [4.618, 7.696, 2.721], [-1.539, 4.618, 2.721], [-4.618, 4.618, 2.721], [1.539, 1.539, 2.721], [1.539, 4.618, 2.721], [1.539, 7.696, 2.721], [-1.539, 7.696, 2.721], [4.618, 4.618, 2.721], [-1.539, 3.079, 3.81], [-1.539, 6.157, 3.81], [-4.618, 6.157, 3.81], [1.539, 3.079, 3.81], [1.539, 6.157, 3.81], [1.539, 9.236, 3.81], [-1.539, 9.236, 3.81], [4.618, 6.157, 3.81], [-0.001, 0.006, 4.898], [-0.001, 3.083, 4.901], [-3.078, 3.085, 4.901], [-3.078, 6.167, 4.899], [3.078, 3.086, 4.9], [3.078, 6.163, 4.898], [-0.0, 6.166, 4.898], [-0.001, 9.241, 4.899], [0.006, 4.626, 5.985], [0.001, 7.704, 5.988], [3.072, 4.627, 5.989], [-3.079, 4.626, 5.987], [-0.002, 10.781, 5.986], [-3.083, 7.706, 5.989], [3.072, 7.701, 5.989], [-0.0, 1.543, 5.993], [1.538, 10.779, 7.073], [1.539, 1.562, 7.08], [-1.546, 10.775, 7.074], [4.61, 7.696, 7.078], [-1.539, 7.713, 7.074], [1.536, 4.624, 7.085], [-1.533, 4.63, 7.073], [1.536, 7.709, 7.083], [-4.619, 6.169, 8.145], [4.6, 6.147, 8.168], [-1.539, 3.086, 8.153], [1.537, 6.167, 8.172], [1.53, 9.244, 8.174], [-1.524, 6.18, 8.162], [1.543, 3.097, 8.186], [-1.548, 9.245, 8.172], [0.003, 12.313, 9.221], [-3.077, 6.168, 9.222], [-3.072, 3.092, 9.247], [3.053, 6.152, 9.276], [-0.011, 3.092, 9.26], [-0.018, 9.246, 9.262], [3.085, 3.098, 9.278], [0.015, 6.172, 9.278], [0.005, 1.523, 10.294], [-0.009, 10.782, 10.325], [-3.076, 4.648, 10.298], [3.084, 7.697, 10.327], [-3.081, 7.707, 10.335], [-0.017, 4.637, 10.354], [3.057, 4.6, 10.419], [0.024, 7.744, 10.403], [4.628, 4.912, 11.395], [4.635, 7.651, 11.383], [-4.614, 4.664, 11.407], [-1.546, 7.476, 11.387], [-4.627, 7.609, 11.429], [-1.569, 4.664, 11.457], [1.465, 4.544, 11.542], [1.614, 7.81, 11.524], [-1.524, 3.039, 12.436], [2.499, 9.583, 13.104], [0.538, 2.63, 13.117], [1.455, 6.185, 13.171], [-4.649, 6.098, 13.165], [-1.954, 6.834, 13.358], [-1.054, 11.347, 13.46], [-1.552, 9.144, 14.3], [-1.588, 3.021, 14.317], [-3.793, 7.895, 14.314], [0.886, 4.379, 14.396], [0.767, 10.318, 14.37], [2.076, 7.917, 14.478], [3.147, 5.484, 14.375], [-0.155, 6.796, 14.518], [-0.176, 0.903, 14.434], [-2.994, 5.153, 14.446], [-1.035, 4.921, 15.562], [4.019, 7.294, 15.586], [2.674, 3.586, 15.612], [-4.68, 6.092, 15.688], [0.277, 8.592, 15.8], [0.895, 10.468, 16.978], [-0.381, 6.688, 16.991], [-1.581, 3.032, 16.923], [3.317, 5.465, 16.929], [-4.075, 7.926, 16.943], [0.838, 4.259, 16.932], [-0.348, 0.563, 16.968], [-1.646, 9.189, 16.932], [-2.836, 5.488, 16.965], [2.181, 7.92, 16.975], [-3.413, 3.618, 18.238], [1.487, 6.086, 18.234], [0.243, 2.436, 18.229], [-1.008, 11.018, 18.219], [-2.211, 7.345, 18.236], [-1.614, 9.182, 19.52], [-2.808, 5.481, 19.484], [2.096, 7.934, 19.538], [0.854, 4.262, 19.532], [-0.393, 0.575, 19.491], [-1.591, 3.009, 19.523], [3.319, 5.484, 19.521], [-4.054, 8.009, 19.504], [0.86, 10.382, 19.492], [-0.359, 6.694, 19.532], [0.241, 8.544, 20.824], [-0.995, 4.864, 20.815], [3.951, 7.308, 20.803], [2.704, 3.659, 20.848], [-4.683, 6.135, 20.693], [-4.174, 7.952, 22.048], [0.891, 10.464, 21.974], [-0.344, 6.704, 22.11], [-1.689, 3.022, 22.077], [3.457, 5.454, 22.094], [2.096, 7.877, 22.092], [0.797, 4.198, 22.105], [-0.336, 0.527, 22.051], [-1.567, 9.217, 22.075], [-2.889, 5.489, 21.985]]}}], "notes_on_the_results": {"notes": ["the search could add or remove atoms at the chemical potentials given, as if from a reservoir, and the interface energy includes what that gained; had the two crystals been their only source, with pure elements left over, the same cells would give 2.28 J/m², or less if those elements reacted in turn"]}, "run_times": ["structure search with the learned potential PET-MAD, 3 runs (176 to 267 atoms): 1,353 to 1,389 s each on 16 vCPUs (AMD EPYC).", "r²SCAN relaxation in our DFT code, 3 runs (176 to 267 atoms): 71 to 1,029 s each on 16 vCPUs (AMD EPYC, Intel Xeon).", "r²SCAN single point in our DFT code (176 atoms): 892 s on 16 vCPUs (Intel Xeon).", "r²SCAN single point in our DFT code, 2 runs (183 to 267 atoms): 241 to 353 s each on 16 vCPUs (AMD EPYC)."]}